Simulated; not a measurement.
{"formula": "LiSn", "space_group": "P2/m", "property": "orbital make-up of the electronic states", "method": {"name": "r²SCAN, with Löwdin's projections of the states", "program": "our DFT code", "known_error": "In our tests on 61 crystals, our DFT code and VASP agreed within 0.05 eV on a centre and 1 point on a share nine times in ten, but another choice of orbitals often changes a share by 10 to 60% of itself, and typically moves a centre by 0.1 eV, or by 0.3 for an early metal's d and 0.7 for a metal's p."}, "notes": ["Our DFT code projects the states on free atoms' orbitals, made orthogonal by Löwdin's method, and our own script averages over energy, so counts and shares are approximate.", "A shell's centre is the mean energy of the middle 80% of its filled states, over all its element's atoms, and its marks are the means around their 10% and 90% points. Its count includes its share of the bonds, so a formally empty shell has one too.", "Energies are from the Fermi level, and states are counted down to −17 eV. A shell may have gaps between its marks, so its centre is a mean and needn't be a level. Weight in a distant band can pull a mark far out, and the centre too.", "Densities of states are of both spins, and are converged to about 5%, except beside narrow peaks and in dips. Those at the Fermi level are averaged over about 0.1 eV, so beside a steep edge they take in its tail.", "The rest of the states lies in shells that aren't named, such as most elements' outer s, or in no orbital, as between the atoms. Most metals' empty p shells aren't projected on, so their neighbours' counts and shares take in part of that weight.", "These states are calculated without spin–orbit coupling, which would split Sn 5p."], "structure": {"cell": {"a": 5.202, "b": 3.174, "c": 7.733, "beta": 104.87}, "sites": [["Li", "1a", 0, 0, 0], ["Li", "2m", 0.2247, 0, 0.6732], ["Sn", "1e", 0.5, 0.5, 0], ["Sn", "2n", 0.2667, 0.5, 0.3404]], "relaxed_in": "r²SCAN", "starting_structure": "a measured one from the Crystallography Open Database"}, "values": {"filled_shells": {"Sn 5s": {"electrons_per_atom": 1.6, "centre_eV": -7.13, "lower_mark_eV": -9.6, "upper_mark_eV": -2.5}, "Sn 5p": {"electrons_per_atom": 3.0, "centre_eV": -2.65, "lower_mark_eV": -6.5, "upper_mark_eV": -0.6}}, "states_at_the_fermi_level_per_eV_per_atom": 0.26, "mean_states_per_eV_per_atom_in_ranges_from_the_fermi_level": {"−1.5 to 0 eV": 0.33, "−0.3 to 0 eV": 0.28, "0 to 0.3 eV": 0.25, "0 to 1.5 eV": 0.29}, "shares_at_the_fermi_level_percent": {"Sn 5p": 78, "Sn 5s": 14, "the rest": 9}, "states_at_the_fermi_level_per_eV_per_atom_of_its_element": {"Sn 5s": 0.073, "Sn 5p": 0.41}}, "ground_state": {"method": "r²SCAN", "program": "our DFT code", "energy_above_hull_meV_per_atom": 0, "magnetic_order": "none"}, "notes_on_the_results": {"notes": ["Within 1.5 eV of the Fermi level the density of states, per eV and atom and averaged over about 0.1 eV, is highest (0.39) at the lower end of that range. Within 1.5 eV of the Fermi level it is lowest (0.24) at +0.25 eV."]}, "run_times": {"this_property": ["Our DFT code, r²SCAN single point with density of states (6 atoms, 385 k-points, 2,457-point k-mesh for the density of states): 14 s on 16 vCPUs (AMD EPYC)."]}}